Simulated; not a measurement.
{"stack_from_the_bottom_up": "Ti-terminated C49 TiSi2(010) | about 7.5 Cl atoms per nm² | Si2-terminated C49 TiSi2(010)", "subject": "The electrical resistance and the adhesion of a join that holds foreign atoms, such as an etch, a precursor or the air leaves, as at the floor of a via in a chip's wiring.", "series": ["Conductors on both sides of about 7.5 Cl atoms per nm² (what changes is the conductor)", "About 7.5 foreign atoms per nm² between two crystals of Ti-terminated C49 TiSi2(010) (what changes is their element)"], "method": {"structure": "Plane-wave PAW r²SCAN in our DFT code, at 0 K, with a smooth cutoff centred on 450 eV and no spin–orbit coupling. The slab has 108 atoms and 63 Å², with vacuum beyond it and a dipole correction. Its crystals share one plane lattice, at which each bulk was relaxed along the normal. Each lead's outer planes keep that bulk's spacing, and the upper ones move as one block. The rest was relaxed with 12 k-points in the plane and 0.2 eV of Gaussian smearing, with spin. The candidate forms were ranked without spin, and only the lowest few were tried with it.", "search": "The learned potentials PET-MAD-XS and PET-MAD proposed forms, in 1,035 relaxations and short anneals. Those varied each crystal's translation and twin, the foreign atoms' places, those of a compound's unlike atoms, and the number of each lead's atoms at its face (by whole formula units), which come from or go to its bulk. 3 of 4 independent searches ended within 0.01 J/m² of PET-MAD's lowest. r²SCAN relaxed 12 forms, and the lowest that kept both leads' crystals whole is given. The faces, their orientation and the repeat were chosen, and the foreign atoms were kept at the join and from forming a gas's molecules, so their loss wasn't tried.", "resistance": "Landauer transmission at zero bias between two semi-infinite perfect crystals, from plane-wave PAW DFT in our DFT code, in r²SCAN, PBEsol and LAK (the meta-GGA of Lebeda, Aschebrock and Kümmel), all on one structure. The junction's potential comes from a slab of 288 atoms, with about 15 Å or more of each crystal, k-points that span 38 Å or more, a Gaussian smearing of 0.1 eV and no search for lower electronic states. Each crystal's potential comes from a bulk run of its own. The plane waves fade out smoothly around 360 eV in r²SCAN, 390 eV in PBEsol and 570 eV in LAK. The conductance per area, G, is averaged over the electrons' energies at 300 K, with the atoms at rest, and is summed over 2,567 inequivalent k-points in r²SCAN, which the program refined. With G₁ and G₂ the perfect crystals' ballistic conductances, the specific resistance is 1/G − (1/G₁ + 1/G₂)/2, a formula that takes the arriving electrons' directions to be randomised. 1 fΩ m² is 10⁻¹⁵ Ω m².", "adhesion": "The work of separation is the least that was found for a cut at the join, with the foreign atoms free to take any place on either face, so a fast crack may need more. The leads' atoms only relax after each such move, though that can rebuild a face. None comes from or goes to the bulk on parting, so the faces keep any vacancies of the join. The potentials relaxed 694 partings, and r²SCAN their best 3. Those came from two independent searches, whose works agreed within 0.01 J/m². They tried other places for the foreign atoms only in cuts that ran among them or within about a plane of the nearest, though then from any depth, and only relaxed the other cuts. Each half keeps the stack's plane lattice, and was shaken and relaxed by r²SCAN, with no other search for reconstructions. The energies are single points with 28 k-points and 0.15 eV of smearing, extrapolated to none, each with a search for lower electronic states, which tries other magnetic orders in r²SCAN only. PBEsol and RPBE use r²SCAN's structures, scaled evenly to their own mean volume of the two leads."}, "checks_and_errors": {"resistance": "This method missed its lab check. On sharp joins of 27 pairs of elemental metals, the main method differed from the resistances measured in cold, mostly sputtered multilayers by a factor of 1.8 on average, with 16 too high, and several off by over threefold. A magnet counted by a quarter of the sum of its two spins' resistances. Without the 4 pairs that mix most in those samples the mean factor was 1.6. Where two pairs' measurements differ by over 75%, it ordered them rightly 83% of the time. Through a layer of h-BN it was many orders of magnitude under the one measurement, whose transferred sheet may not have been in clean contact. We found no usable measurement for a conducting liner, a residue or a compound's join. As a second code, SIESTA with TBtrans repeated 88 of our smaller junctions in PBEsol, on the same structures and by the same formula. Of those, 53 had a liner or residue, and 81 were drawn at random. It gave no result on 2 more. It hadn't finished 2 more. Our DFT code's whole resistance differed from SIESTA's by a median 1.9%, and by at most 17%.", "adhesion": "Works of adhesion missed our lab check, on 12 similar pairs, nearly all with Cu. Clean cells at 0 K differed from the measurements, most of which were made hot, by 99% of their size on average (10 too high).", "our_tests_of_these_stacks": "In 12 stacks, longer leads with refined k-points moved the resistance by under 4%, but by 9% through graphene. In eight, denser k-points moved the work by under 1%. The structure is far less sure. Nearly tied forms have differed twofold in resistance. In ten such joins a repeat of 1.6 to 2 times the area, with nearly the same amount, changed the resistance by a median 11% and by up to 33%. It changed the work by a median 11% and by up to 43%, except that the weakest join's doubled. Those changes include any misses of the searches. In 12 drawn at random, a search of twice the effort from another seed ended over 0.01 J/m² lower twice and higher twice, by up to 0.09 J/m² (about 4% of a typical work). ", "limits": "A join with foreign atoms is in the lowest form that was found with the conductors' faces free to rearrange, and not as a process would leave it. Leads of one conductor are aligned or twinned, so their clean join has no ordinary grain boundary and little or no resistance, whereas two conductors' has its own. The repeat is too small for wide islands. Semilocal functionals can make an oxide or a halide conduct too well."}, "layers_in_r²SCAN": {"lower TiSi2": {"crystal": "C49", "axes_of_its_indices_A": [3.5, 13.5, 3.6], "surface_cells": 5, "principal_strains_in_the_plane_percent": [0.0, 0.0], "strain_along_the_normal_percent": 0.0}, "Cl": {"atoms": {"Cl": 5}, "atoms_per_nm2": 8.0, "range_of_their_heights_A": 0.03}, "upper TiSi2": {"crystal": "C49", "axes_of_its_indices_A": [3.5, 13.5, 3.6], "surface_cells": 5, "principal_strains_in_the_plane_percent": [0.0, 0.0], "strain_along_the_normal_percent": 0.0, "least_angle_between_its_closest_rows_and_those_of_the_crystal_below_deg": 0}, "the_conductor's_atoms_at_the_join_beyond_two_perfect_faces": 3}, "resistance": {"by_method": {"r²SCAN": {"specific_resistance_fOhm_m2": 153, "conductance_per_fOhm_m2": 0.006327, "perfect_crystal's_ballistic_conductance_per_fOhm_m2": 0.218, "percent_of_channels_reflected": 97.1, "program's_estimate_of_the_k_sum's_error_in_the_conductance_percent": 1.0}, "PBEsol": {"specific_resistance_fOhm_m2": 116, "conductance_per_fOhm_m2": 0.008317, "perfect_crystal's_ballistic_conductance_per_fOhm_m2": 0.227, "percent_of_channels_reflected": 96.3, "program's_estimate_of_the_k_sum's_error_in_the_conductance_percent": 1.0}, "LAK": {"specific_resistance_fOhm_m2": 171, "conductance_per_fOhm_m2": 0.005688, "perfect_crystal's_ballistic_conductance_per_fOhm_m2": 0.212, "percent_of_channels_reflected": 97.3, "change_in_the_resistance_on_every_other_k_point_percent": 38.5}}, "range_across_methods_as_percent_of_their_mean": 37.6, "what_it_adds_to_a_via_of_10_by_10_nm_in_r²SCAN_ohm": 1530}, "adhesion": {"the weakest cut": {"work_of_separation_J_m2": {"r²SCAN": 0.21, "PBEsol": 0.23, "RPBE": 0.02}, "Cl_atoms_on_each_half": {"lower": 5, "upper": 0}, "outer_layers_of_each_relaxed_half_ending_at_its_face": {"lower": "5 Si + 5 Ti (over 0.6 Å) / 5 Cl + 1 Ti", "upper": "5 Ti / 10 Si / 2 Si"}, "work_functions_of_the_parted_faces_in_r²SCAN_eV": {"lower half": 5.02, "upper half": 5.04}}}, "other_low_forms": [{"r²SCAN_energy_over_the_given_form_J_m2": 0.04, "the_conductor's_atoms_at_the_join_beyond_two_perfect_faces": 6, "r²SCAN_specific_resistance_fOhm_m2": 154}, {"r²SCAN_energy_over_the_given_form_J_m2": 0.041, "the_conductor's_atoms_at_the_join_beyond_two_perfect_faces": 6, "r²SCAN_specific_resistance_fOhm_m2": 147}], "with_copper_for_comparison": {"Cu(111) | about 7.5 Cl atoms per nm² | Cu(111)": {"specific_resistance_fOhm_m2": {"r²SCAN": 3.69, "PBEsol": 2.92, "LAK": 4.34}, "work_of_separation_J_m2": {"r²SCAN": 0.26, "PBEsol": 0.26}}}, "bonds_and_charges_in_r²SCAN": {"Cl": {"its_atoms": {"Cl": {"atoms": 5, "mean_bader_charge_e": -0.65, "mean_hirshfeld_moment_muB": -0.01}}, "their_neighbours": {"Cl-Si": {"shortest_A": 3.37}, "Cl-Cl": {"shortest_A": 3.39}, "Cl-Ti": {"shortest_A": 2.22, "within_2.96_A": {"for_each_atom": 1.8, "mean_A": 2.37}}}, "the_leads'_atoms_that_it_touches_beyond_that_range": {"Ti": {"atoms": 6, "mean_bader_charge_e": 1.41, "mean_hirshfeld_moment_muB": -0.1}}}, "the leads' deeper relaxed planes": {"lower TiSi2": {"Si": {"atoms": 15, "mean_bader_charge_e": -0.62, "mean_hirshfeld_moment_muB": -0.01}, "Ti": {"atoms": 5, "mean_bader_charge_e": 1.26, "mean_hirshfeld_moment_muB": -0.02}}, "upper TiSi2": {"Ti": {"atoms": 10, "mean_bader_charge_e": 1.26, "mean_hirshfeld_moment_muB": 0.0}, "Si": {"atoms": 10, "mean_bader_charge_e": -0.79, "mean_hirshfeld_moment_muB": 0.0}}}, "net_bader_charge_e_per_nm2": {"Cl": -5.2}}, "notes": ["From the bottom up, the repeat's layers of atoms around the Cl are 5 Si + 5 Ti / 5 Cl + 1 Ti / 2 Si / 10 Si, with 2.5, 2.4 and 1.6 Å between their mean heights. The plane there that the fewest bonds between the leads' atoms cross has 4% as many as in the lower crystal, counting a bond as fading from 2.66 to 2.97 Å.", "A small or negative work, as in RPBE, is unsure, since these methods have no long-range dispersion and only r²SCAN relaxed the gap.", "In LAK: the sum over k-points may be over 5% off.", "r²SCAN found moments of up to 1.2 μB in the stack and 1.2 μB in the lower half, counting the slab's far faces.", "RPBE found moments of up to 0.9 μB in the stack and 0.9 μB in the lower half, counting the slab's far faces."], "structure": {"about": "The relaxed slab. Its first 20 atoms and its next 20 are perfect crystal, which the lower and the upper lead continue.", "cell_A": [[7.9037, 0.0, 0.0], [0.0681, 7.9544, 0.0], [0.0, 0.0, 39.0]], "atoms_A": [["Ti", 0.838, 5.568, 9.289], ["Ti", 2.378, 0.795, 9.289], ["Ti", 3.986, 3.977, 9.289], ["Ti", 5.594, 7.159, 9.289], ["Ti", 7.134, 2.386, 9.289], ["Si", 3.216, 6.364, 8.683], ["Si", 4.756, 1.591, 8.683], ["Si", 6.364, 4.773, 8.683], ["Si", 0.0, 0.0, 8.683], ["Si", 1.608, 3.182, 8.683], ["Si", 2.412, 4.773, 7.106], ["Si", 3.952, 0.0, 7.106], ["Si", 5.56, 3.182, 7.106], ["Si", 7.168, 6.364, 7.106], ["Si", 0.804, 1.591, 7.106], ["Ti", 4.79, 5.568, 6.5], ["Ti", 6.33, 0.795, 6.5], ["Ti", 0.034, 3.977, 6.5], ["Ti", 1.642, 7.159, 6.5], ["Ti", 3.182, 2.386, 6.5], ["Si", 0.834, 1.608, 29.095], ["Si", 2.442, 4.79, 29.095], ["Si", 3.982, 0.018, 29.095], ["Si", 5.59, 3.199, 29.095], ["Si", 7.198, 6.381, 29.095], ["Si", 1.672, 7.177, 29.103], ["Si", 3.212, 2.404, 29.103], ["Si", 4.82, 5.586, 29.103], ["Si", 6.36, 0.813, 29.103], ["Si", 0.064, 3.995, 29.103], ["Ti", 2.408, 0.813, 31.083], ["Ti", 4.016, 3.995, 31.083], ["Ti", 5.624, 7.177, 31.083], ["Ti", 7.164, 2.404, 31.083], ["Ti", 0.868, 5.586, 31.083], ["Si", 0.03, 0.018, 31.689], ["Si", 1.638, 3.199, 31.689], ["Si", 3.246, 6.381, 31.689], ["Si", 4.786, 1.608, 31.689], ["Si", 6.394, 4.79, 31.689], ["Ti", 7.117, 6.343, 15.982], ["Ti", 0.808, 1.592, 16.089], ["Ti", 2.464, 4.792, 15.988], ["Ti", 4.041, 7.902, 15.986], ["Ti", 5.538, 3.234, 15.986], ["Si", 1.628, 7.157, 15.516], ["Si", 3.192, 2.377, 15.51], ["Si", 4.79, 5.569, 15.52], ["Si", 6.322, 0.805, 15.517], ["Si", 0.047, 3.978, 15.513], ["Si", 0.839, 5.568, 13.914], ["Si", 2.378, 0.792, 13.921], ["Si", 3.993, 3.989, 13.916], ["Si", 5.588, 7.149, 13.917], ["Si", 7.134, 2.388, 13.921], ["Ti", 3.221, 6.359, 13.253], ["Ti", 4.756, 1.591, 13.269], ["Ti", 6.359, 4.777, 13.253], ["Ti", -0.001, 0.004, 13.268], ["Ti", 1.611, 3.178, 13.268], ["Si", 2.412, 4.774, 11.295], ["Si", 3.952, 0.001, 11.296], ["Si", 5.56, 3.181, 11.296], ["Si", 7.168, 6.363, 11.295], ["Si", 0.804, 1.591, 11.298], ["Si", 1.642, 7.16, 11.271], ["Si", 3.182, 2.387, 11.269], ["Si", 4.79, 5.568, 11.26], ["Si", 6.331, 0.795, 11.269], ["Si", 0.035, 3.976, 11.271], ["Si", 0.862, 5.55, 22.152], ["Si", 3.971, 3.956, 22.344], ["Si", 5.633, 7.188, 22.41], ["Si", 7.189, 2.407, 22.351], ["Si", 1.627, 3.201, 22.2], ["Si", 4.78, 5.539, 20.722], ["Si", 4.746, 1.623, 22.325], ["Si", 6.453, 4.761, 22.329], ["Si", 0.17, 7.925, 22.318], ["Si", 2.412, 0.853, 22.156], ["Ti", 3.963, 0.028, 24.342], ["Ti", 5.589, 3.206, 24.36], ["Ti", 7.208, 6.36, 24.342], ["Ti", 0.855, 1.606, 24.34], ["Ti", 2.426, 4.794, 24.332], ["Si", 1.668, 7.175, 24.904], ["Si", 3.208, 2.415, 24.909], ["Si", 4.81, 5.591, 24.891], ["Si", 6.366, 0.809, 24.873], ["Si", 0.072, 3.982, 24.908], ["Si", 2.407, 0.812, 26.495], ["Si", 4.014, 4.0, 26.5], ["Si", 5.625, 7.179, 26.488], ["Si", 7.163, 2.397, 26.491], ["Si", 0.868, 5.584, 26.496], ["Ti", 0.03, 0.016, 27.106], ["Ti", 1.637, 3.199, 27.107], ["Ti", 3.246, 6.381, 27.108], ["Ti", 4.786, 1.607, 27.106], ["Ti", 6.393, 4.791, 27.108], ["Cl", 2.498, 4.835, 18.338], ["Cl", 5.518, 3.279, 18.335], ["Ti", 4.79, 5.576, 17.999], ["Cl", 7.093, 6.276, 18.33], ["Cl", 0.861, 1.616, 18.304], ["Si", 3.158, 6.442, 22.322], ["Cl", 4.029, 7.855, 18.332], ["Si", 6.397, 0.854, 20.649]]}, "run_times": ["r²SCAN relaxation of a bulk crystal, in our DFT code (6 atoms): 31 s on 16 vCPUs (AMD EPYC 9755).", "r²SCAN relaxation of the bulk crystals on their common plane lattice, in our DFT code (6 atoms): 31 s on 16 vCPUs (AMD EPYC).", "search for the stack's forms with the learned potentials PET-MAD-XS and PET-MAD, 4 runs (108 atoms): 1,053 to 2,816 s each on 16 vCPUs (AMD EPYC, Intel Xeon).", "r²SCAN relaxation of the stack, in our DFT code, 12 runs (105 to 111 atoms): 139 to 523 s each on 16 vCPUs (AMD EPYC, AMD EPYC 9755, AMD EPYC 9R45, Intel Xeon, Intel Xeon 6975P-C).", "r²SCAN single point of a strained bulk crystal, in our DFT code (6 atoms): 49 s on 16 vCPUs (AMD EPYC).", "r²SCAN single point, in our DFT code, 4 runs (108 to 111 atoms): 43 to 62 s each on one H100.", "r²SCAN relaxation of the stack, in our DFT code, 3 runs (108 to 111 atoms): 184 to 562 s each on 32 vCPUs (AMD EPYC, Intel Xeon).", "r²SCAN single point, in our DFT code, 2 runs (111 atoms): 728 to 794 s each on 32 vCPUs (AMD EPYC).", "search for the weakest cut with the learned potentials PET-MAD-XS and PET-MAD, 2 runs (108 atoms): 261 to 264 s each on 16 vCPUs (AMD EPYC).", "r²SCAN relaxation of one of the parted halves, in our DFT code, 7 runs (52 to 56 atoms): 67 to 331 s each on 16 vCPUs (AMD EPYC, AMD EPYC 9755, Intel Xeon).", "r²SCAN single point, in our DFT code, 3 runs (52 to 56 atoms): 1,056 to 1,740 s each on 16 vCPUs (Intel Xeon).", "PBEsol relaxation of a bulk crystal, in our DFT code (6 atoms): 28 s on 16 vCPUs (AMD EPYC).", "PBEsol single point, in our DFT code, 2 runs (52 to 56 atoms): 114 to 655 s each on 16 vCPUs (AMD EPYC, Intel Xeon).", "RPBE relaxation of a bulk crystal, in our DFT code (6 atoms): 32 s on 16 vCPUs (Intel Xeon).", "RPBE single point, in our DFT code, 2 runs (52 to 56 atoms): 120 to 632 s each on 16 vCPUs (AMD EPYC).", "PBEsol single point, in our DFT code (108 atoms): 527 s on 32 vCPUs (AMD EPYC).", "RPBE single point, in our DFT code (108 atoms): 972 s on 32 vCPUs (AMD EPYC).", "r²SCAN transmission in our DFT code, 6 runs (288 to 291 atoms): 105 to 1,660 s each on one H100.", "PBEsol transmission in our DFT code, 2 runs (288 atoms): 113 to 1,427 s each on one H100.", "LAK transmission in our DFT code (288 atoms): 226 s on one H100.", "transmission in our DFT code, with no result as it passed its time limit, 2 runs: 36,004 s each on 32 vCPUs (AMD EPYC, Intel Xeon)."]}